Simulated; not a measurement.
{"series": "Wet etching by NH₂OH, by its O, with 3 further water molecules: Si(OH)₃ bound to N", "what_changes": "the group that leaves", "about": "These values are gathered from the members' own records, and the series may have further members that aren't given here. A pair of members is compared in the methods that have both. The methods disagree on it if two put it in opposite orders, each by more than any stated margin, and it's otherwise too close to tell if one is within that margin. Signs are counted likewise. A percentage is null where the mean size is within the margin. Agreement between methods doesn't show that they're right.", "quantities": [{"quantity": "the free-energy barrier at 25 °C, in kJ/mol, as the largest rise from the separate reactants, their complex or an intermediate", "methods_and_checks": ["Each cluster is a free molecule, whose name gives the bond that breaks after a dash, or as atoms 1 and 2 of its SMILES, and one step's rate isn't a film's etch rate. The functionals' values are def2-TZVPD single points by PySCF 2.15.1, in SMD water unless another continuum is named, on B3LYP-D4's structures, which a learned potential proposed, and with B3LYP-D4's vibrations. Any CCSD(T) is Psi4 1.11's DLPNO, with MP2's correction to the basis limit and ωB97M-V's solvation. The separate reactants are the cluster alone, and the etchant with its waters, each at 1 mol/L but for water, which is pure. Every method's barrier is along the path whose top is the lowest found by ωB97M-V, though it may start from a minimum beside that path, and every method's highest free energy is on that same path, which needn't be the lowest by the other methods. These calculations missed their check against measurements. ωB97M-V's barriers are 13 kJ/mol (17%) off on average for molecules in water, and order 49 of 53 clearly different pairs rightly, but its differences are about as far off as the measured ones are large. Against films' etch rates it's 27 kJ/mol (30%) off for Si, Ge and their compounds, and 44 (54%) too low for metals' oxides. It orders only 24 of 35 clear pairs of films rightly, and wrongly makes nitride faster than silica in dilute HF, and Ge slower than Si in H₂O₂."], "members": [{"member": "Si(OH)₃–NH₂", "note": "Associative. Its record lists a doubt.", "ωB97M-V": 50.3, "PBE0-D3(BJ)": 46.1, "r²SCAN-D4": 36.3, "LC-ωPBE-D3(BJ)": 50.9, "CCSD(T)": 55.6, "ωB97M-V in C-PCM": 60.4}, {"member": "Si(OH)₃–NHSiH₃", "note": "Associative.", "ωB97M-V": 80.9, "PBE0-D3(BJ)": 76.3, "r²SCAN-D4": 68.7, "LC-ωPBE-D3(BJ)": 79.0, "ωB97M-V in C-PCM": 89.5}, {"member": "Si(OH)₃–N(SiH₃)₂", "note": "Associative.", "ωB97M-V": 83.1, "PBE0-D3(BJ)": 76.4, "r²SCAN-D4": 69.1, "LC-ωPBE-D3(BJ)": 79.5, "ωB97M-V in C-PCM": 85.3}], "agreement": {"margin": 4.0, "all methods": {"on_each_member's_sign": {"agree": 3, "disagree": 0}, "on_each_pair's_order": {"agree": 2, "disagree": 0, "too_close_to_tell": 1}}, "PBE0-D3(BJ) against ωB97M-V": {"on_each_member's_sign": {"agree": 3, "disagree": 0}, "on_each_pair's_order": {"agree": 2, "disagree": 0, "too_close_to_tell": 1}, "mean_difference": -5.17, "mean_absolute_difference_as_percent_of_the_mean_size": 7.2, "mean_absolute_difference_in_changes_between_members_as_percent_of_their_mean_size": 7.6}, "r²SCAN-D4 against ωB97M-V": {"on_each_member's_sign": {"agree": 3, "disagree": 0}, "on_each_pair's_order": {"agree": 2, "disagree": 0, "too_close_to_tell": 1}, "mean_difference": -13.4, "mean_absolute_difference_as_percent_of_the_mean_size": 18.8, "mean_absolute_difference_in_changes_between_members_as_percent_of_their_mean_size": 5.5}, "LC-ωPBE-D3(BJ) against ωB97M-V": {"on_each_member's_sign": {"agree": 3, "disagree": 0}, "on_each_pair's_order": {"agree": 2, "disagree": 0, "too_close_to_tell": 1}, "mean_difference": -1.63, "mean_absolute_difference_as_percent_of_the_mean_size": 2.8, "mean_absolute_difference_in_changes_between_members_as_percent_of_their_mean_size": 12.8}, "ωB97M-V in C-PCM against ωB97M-V": {"on_each_member's_sign": {"agree": 3, "disagree": 0}, "on_each_pair's_order": {"agree": 2, "disagree": 0, "too_close_to_tell": 1}, "mean_difference": 6.97, "mean_absolute_difference_as_percent_of_the_mean_size": 9.8, "mean_absolute_difference_in_changes_between_members_as_percent_of_their_mean_size": 24.1}}}, {"quantity": "the path's highest free energy above the separate reactants at 25 °C, in kJ/mol", "methods_and_checks": ["Each cluster is a free molecule, whose name gives the bond that breaks after a dash, or as atoms 1 and 2 of its SMILES, and one step's rate isn't a film's etch rate. The functionals' values are def2-TZVPD single points by PySCF 2.15.1, in SMD water unless another continuum is named, on B3LYP-D4's structures, which a learned potential proposed, and with B3LYP-D4's vibrations. Any CCSD(T) is Psi4 1.11's DLPNO, with MP2's correction to the basis limit and ωB97M-V's solvation. The separate reactants are the cluster alone, and the etchant with its waters, each at 1 mol/L but for water, which is pure. Every method's barrier is along the path whose top is the lowest found by ωB97M-V, though it may start from a minimum beside that path, and every method's highest free energy is on that same path, which needn't be the lowest by the other methods. These calculations missed their check against measurements. ωB97M-V's barriers are 13 kJ/mol (17%) off on average for molecules in water, and order 49 of 53 clearly different pairs rightly, but its differences are about as far off as the measured ones are large. Against films' etch rates it's 27 kJ/mol (30%) off for Si, Ge and their compounds, and 44 (54%) too low for metals' oxides. It orders only 24 of 35 clear pairs of films rightly, and wrongly makes nitride faster than silica in dilute HF, and Ge slower than Si in H₂O₂."], "members": [{"member": "Si(OH)₃–NH₂", "ωB97M-V": 50.3, "PBE0-D3(BJ)": 46.1, "r²SCAN-D4": 36.3, "LC-ωPBE-D3(BJ)": 50.9, "CCSD(T)": 55.6, "ωB97M-V in C-PCM": 60.4}, {"member": "Si(OH)₃–NHSiH₃", "ωB97M-V": 80.9, "PBE0-D3(BJ)": 76.3, "r²SCAN-D4": 68.7, "LC-ωPBE-D3(BJ)": 79.0, "ωB97M-V in C-PCM": 89.5}, {"member": "Si(OH)₃–N(SiH₃)₂", "ωB97M-V": 83.1, "PBE0-D3(BJ)": 76.4, "r²SCAN-D4": 69.1, "LC-ωPBE-D3(BJ)": 79.5, "ωB97M-V in C-PCM": 85.3}], "agreement": {"margin": 4.0, "all methods": {"on_each_member's_sign": {"agree": 3, "disagree": 0}, "on_each_pair's_order": {"agree": 2, "disagree": 0, "too_close_to_tell": 1}}, "PBE0-D3(BJ) against ωB97M-V": {"on_each_member's_sign": {"agree": 3, "disagree": 0}, "on_each_pair's_order": {"agree": 2, "disagree": 0, "too_close_to_tell": 1}, "mean_difference": -5.17, "mean_absolute_difference_as_percent_of_the_mean_size": 7.2, "mean_absolute_difference_in_changes_between_members_as_percent_of_their_mean_size": 7.6}, "r²SCAN-D4 against ωB97M-V": {"on_each_member's_sign": {"agree": 3, "disagree": 0}, "on_each_pair's_order": {"agree": 2, "disagree": 0, "too_close_to_tell": 1}, "mean_difference": -13.4, "mean_absolute_difference_as_percent_of_the_mean_size": 18.8, "mean_absolute_difference_in_changes_between_members_as_percent_of_their_mean_size": 5.5}, "LC-ωPBE-D3(BJ) against ωB97M-V": {"on_each_member's_sign": {"agree": 3, "disagree": 0}, "on_each_pair's_order": {"agree": 2, "disagree": 0, "too_close_to_tell": 1}, "mean_difference": -1.63, "mean_absolute_difference_as_percent_of_the_mean_size": 2.8, "mean_absolute_difference_in_changes_between_members_as_percent_of_their_mean_size": 12.8}, "ωB97M-V in C-PCM against ωB97M-V": {"on_each_member's_sign": {"agree": 3, "disagree": 0}, "on_each_pair's_order": {"agree": 2, "disagree": 0, "too_close_to_tell": 1}, "mean_difference": 6.97, "mean_absolute_difference_as_percent_of_the_mean_size": 9.8, "mean_absolute_difference_in_changes_between_members_as_percent_of_their_mean_size": 24.1}}}, {"quantity": "the free energy of the whole reaction with the neutral reagent, between separate molecules with no explicit water at 25 °C, in kJ/mol", "methods_and_checks": ["Each cluster is a free molecule, whose name gives the bond that breaks after a dash, or as atoms 1 and 2 of its SMILES, and one step's rate isn't a film's etch rate. The functionals' values are def2-TZVPD single points by PySCF 2.15.1, in SMD water unless another continuum is named, on B3LYP-D4's structures, which a learned potential proposed, and with B3LYP-D4's vibrations. Any CCSD(T) is Psi4 1.11's DLPNO, with MP2's correction to the basis limit and ωB97M-V's solvation. The separate reactants are the cluster alone, and the etchant with its waters, each at 1 mol/L but for water, which is pure.", "Against eight measured equilibria, ωB97M-V's net reactions are 28 kJ/mol (109%) too favourable for the four in which HF replaces a borate's OH, and 6 (47%) off on average for the rest."], "members": [{"member": "Si(OH)₃–NH₂", "ωB97M-V": -30.4, "PBE0-D3(BJ)": -26.7, "r²SCAN-D4": -33.4, "LC-ωPBE-D3(BJ)": -25.4, "CCSD(T)": -32.0, "ωB97M-V in C-PCM": -33.1}, {"member": "Si(OH)₃–NHSiH₃", "ωB97M-V": -23.4, "PBE0-D3(BJ)": -19.6, "r²SCAN-D4": -26.5, "LC-ωPBE-D3(BJ)": -17.9, "CCSD(T)": -23.5, "ωB97M-V in C-PCM": -24.6}, {"member": "Si(OH)₃–N(SiH₃)₂", "ωB97M-V": -25.7, "PBE0-D3(BJ)": -21.7, "r²SCAN-D4": -29.2, "LC-ωPBE-D3(BJ)": -18.5, "CCSD(T)": -26.5, "ωB97M-V in C-PCM": -25.2}], "agreement": {"margin": 4.0, "all methods": {"on_each_member's_sign": {"agree": 3, "disagree": 0}, "on_each_pair's_order": {"agree": 2, "disagree": 0, "too_close_to_tell": 1}}, "PBE0-D3(BJ) against ωB97M-V": {"on_each_member's_sign": {"agree": 3, "disagree": 0}, "on_each_pair's_order": {"agree": 2, "disagree": 0, "too_close_to_tell": 1}, "mean_difference": 3.83, "mean_absolute_difference_as_percent_of_the_mean_size": 14.5, "mean_absolute_difference_in_changes_between_members_as_percent_of_their_mean_size": 4.3}, "r²SCAN-D4 against ωB97M-V": {"on_each_member's_sign": {"agree": 3, "disagree": 0}, "on_each_pair's_order": {"agree": 2, "disagree": 0, "too_close_to_tell": 1}, "mean_difference": -3.2, "mean_absolute_difference_as_percent_of_the_mean_size": 12.1, "mean_absolute_difference_in_changes_between_members_as_percent_of_their_mean_size": 7.1}, "LC-ωPBE-D3(BJ) against ωB97M-V": {"on_each_member's_sign": {"agree": 3, "disagree": 0}, "on_each_pair's_order": {"agree": 2, "disagree": 0, "too_close_to_tell": 1}, "mean_difference": 5.9, "mean_absolute_difference_as_percent_of_the_mean_size": 22.3, "mean_absolute_difference_in_changes_between_members_as_percent_of_their_mean_size": 31.4}, "CCSD(T) against ωB97M-V": {"on_each_member's_sign": {"agree": 3, "disagree": 0}, "on_each_pair's_order": {"agree": 2, "disagree": 0, "too_close_to_tell": 1}, "mean_difference": -0.833, "mean_absolute_difference_as_percent_of_the_mean_size": 3.1, "mean_absolute_difference_in_changes_between_members_as_percent_of_their_mean_size": 21.4}, "ωB97M-V in C-PCM against ωB97M-V": {"on_each_member's_sign": {"agree": 3, "disagree": 0}, "on_each_pair's_order": {"agree": 2, "disagree": 0, "too_close_to_tell": 1}, "mean_difference": -1.13, "mean_absolute_difference_as_percent_of_the_mean_size": 5.5, "mean_absolute_difference_in_changes_between_members_as_percent_of_their_mean_size": 45.7}}}]}